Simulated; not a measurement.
{"formula": "MnNiSi2", "space_group": "Cm", "property": "relaxed structure and formation energy", "method": {"name": "r²SCAN", "program": "dft", "known_error": "On magnetic metals in our tests, it missed measured formation enthalpies by 0.08 eV per atom and volumes by 2% on average. Its competing phases and elements may have used any of our builds. Put on one zero, their energies agreed within 0.13 meV per atom in nine of ten, but about one magnetic run in fifty ended in another state."}, "notes": ["A learned potential took the relaxation's first steps, and DFT finished it. No distortion of lower symmetry was looked for, except any that an order of spins or orbitals brings, so the crystal may be unstable against one.", "The hull is built from a list of measured and predicted phases of these elements, in the same method. Most of those were relaxed by a learned potential and then loosely by DFT, which in a few left the potential's cell as it was.", "In our tests the cohesive energies of 22 transition metals missed by 0.4 eV per atom on average, and a compound carries its elements' errors in proportion.", "A label such as Si1 counts that element's sites, in the structure's order.", "The formation energy is relative to antiferromagnetic δ-Mn (lower in r²SCAN than its usual form), ferromagnetic fcc Ni and diamond Si.", "r²SCAN can give a metal moments that are too large, or that the real one lacks, and can choose the wrong order."], "caution": "Some of these results are doubtful; see the notes after them.", "structure": {"cell": {"a": 8.413, "b": 2.759, "c": 3.962, "beta": 105.77}, "sites": [["Mn", "2a", 0, 0, 0], ["Ni", "2a", 0.2324, 0, 0.6094], ["Si", "2a", 0.4916, 0, 0.4869], ["Si", "2a", 0.739, 0, 0.1112]], "relaxed_in": "r²SCAN", "before_relaxation": {"source": "a calculated one from the Alexandria database", "space_group": "Cm", "cell": {"a": 8.46, "b": 2.803, "c": 3.973, "beta": 105.71}, "sites": [["Mn", "2a", 0, 0, 0], ["Ni", "2a", 0.2324, 0, 0.6085], ["Si", "2a", 0.4908, 0, 0.4877], ["Si", "2a", 0.7368, 0, 0.1084]]}}, "values": {"formation_energy_eV_per_atom": -0.308, "energy_above_hull_meV_per_atom": 107, "cohesive_energy_eV_per_atom": 4.61, "band_gap_eV": 0.0, "states_at_fermi_level_per_eV_per_atom": 0.12, "unenhanced_sommerfeld_coefficient_mJ_per_K2_per_mol_of_atoms": 0.29, "density_g_per_cm3": 6.37, "volume_Å3_per_atom": 11.06, "magnetic_order": "antiferromagnetic", "kind_of_order_is_decided_in_this_method": true, "net_moment_μB_per_formula_unit": 0.0, "dimensions_of_bonding": 3, "is_polar": true, "nearest_neighbours_Å": {"Mn–Si": 2.35, "Ni–Si": 2.36}, "neighbours": {"Mn": "7 Si at 2.35 to 2.44 Å, 4 Ni (1 at 2.66, 2 at 2.73 and 1 at 2.80 Å) and 2 Mn at 2.76 Å", "Ni": "7 Si at 2.36 to 2.42 Å, 4 Mn (1 at 2.66, 2 at 2.73 and 1 at 2.80 Å) and 2 Ni at 2.76 Å", "Si1": "3 Ni (1 at 2.36 and 2 at 2.39 Å), 4 Mn (2 at 2.39 and 2 at 2.44 Å) and 5 Si (2 at 2.63, 2 at 2.76 and 1 at 2.77 Å)", "Si2": "3 Mn (1 at 2.35 and 2 at 2.38 Å), 4 Ni (2 at 2.41 and 2 at 2.42 Å) and 5 Si (2 at 2.63, 2 at 2.76 and 1 at 2.77 Å)"}, "lowest_mixture_of_other_formulas": [{"formula": "MnNi4Si10", "space_group": "I4/m", "share_of_atoms": 0.417, "formation_energy_eV_per_atom": -0.335, "structure_is_from": "our own calculations"}, {"formula": "MnNiSi", "space_group": "Pnma", "share_of_atoms": 0.417, "formation_energy_eV_per_atom": -0.529, "structure_is_from": "the Materials Project"}, {"formula": "MnSi", "space_group": "P2_13", "share_of_atoms": 0.167, "formation_energy_eV_per_atom": -0.332, "structure_is_from": "the Materials Project"}], "energy_above_that_mixture_meV_per_atom": 107}, "notes_on_the_results": {"notes": ["The states at the Fermi level are averaged over about 0.1 eV. Its bands overlap so little that this average may be what gives it most of them, so they and the Sommerfeld coefficient are only rough.", "Another structure of this formula, one from the Materials Project in space group P2_1, lies 78 meV per atom below the crystal. That structure has a formation energy of −0.386 eV per atom and 11.3 Å³ per atom, and is listed with 8 atoms in its primitive cell. On its own mesh of k-points, that structure's gap is zero in r²SCAN.", "Any gap is under 0.05 eV, as the valence and conduction bands touch or nearly do."]}, "run_times": {"relaxation_and_ground_state": ["The learned potential PET-OMat, first guess at the structure, which DFT may not use (4 atoms): 12 s on 4 vCPUs (AMD EPYC).", "r²SCAN single point, 16 runs: from 16 s (4 atoms, 225 k-points, spin-polarised) to 55 s (8 atoms, 432 k-points, spin-polarised, light settings) on 4 vCPUs (Intel Xeon), summing to 7.5 min.", "r²SCAN single point, 11 runs (spin-polarised): from 8 s (8 atoms, 384 k-points, light settings) to 68 s (16 atoms, 256 k-points, light settings) on 16 vCPUs, summing to 5.2 min.", "r²SCAN relaxation, 11 runs (spin-polarised): from 9 s (4 atoms, 972 k-points, 4 steps) to 71 s (4 atoms, 5,376 k-points, 5 steps) on 16 vCPUs, summing to 5.2 min.", "r²SCAN single point, 2 runs (8 atoms, 486 k-points, spin-polarised, light settings): 35 to 72 s each on 16 vCPUs (Intel Xeon).", "r²SCAN single point with band energies, 5 runs (8 atoms, 960 k-points, spin-polarised): from 13 s (bands at 39 k-points) to 47 s (bands at 794 k-points) on 16 vCPUs, summing to 2.4 min.", "Together these used 4.4 vCPU-hours."]}}